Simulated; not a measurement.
{"formula": "SrYPt2Ga2", "space_group": "P-3m1", "property": "electric field gradients and quadrupole couplings", "method": {"name": "r²SCAN", "program": "dft", "known_error": "These runs use's own PAW data, which differ from the ground state's."}, "notes": ["The gradients are for atoms at rest. Vzz is the tensor's principal value of largest size. A coupling is the size of eQVzz/h, for the isotope's tabulated quadrupole moment Q (Stone, IAEA, INDC(NDS)-0833, 2021).", "Spin–orbit coupling is left out, which can move the gradients at and beside Pt. In our tests it moved some heavy elements' by next to nothing, and Bi's in Bi₂Se₃ by over half.", "We haven't compared a gradient at Pt with measurement, so the known error doesn't cover it."], "caution": "Some of these results are doubtful; see the notes after them.", "structure": {"cell": {"a": 4.412, "c": 7.818}, "sites": [["Sr", "1a", 0, 0, 0], ["Y", "1b", 0, 0, 0.5], ["Pt", "2d", "1/3", "2/3", 0.2924], ["Ga", "2d", "1/3", "2/3", 0.7179]], "relaxed_in": "r²SCAN", "starting_structure": "a calculated one from the Alexandria database"}, "values": {"sites": {"Sr": {"Vzz_1e21_V_per_m2": -5.58, "asymmetry": 0.0, "isotope": "87Sr", "quadrupole_coupling_size_MHz": 41.1, "highest_NQR_line_MHz": 6.86}, "Y": {"Vzz_1e21_V_per_m2": -1.56, "asymmetry": 0.0}, "Pt": {"Vzz_1e21_V_per_m2": 29.9, "asymmetry": 0.0, "Vzz_axis": "along c"}, "Ga": {"Vzz_1e21_V_per_m2": 15.2, "asymmetry": 0.0, "isotope": "69Ga", "quadrupole_coupling_size_MHz": 63.0, "highest_NQR_line_MHz": 31.5}}}, "ground_state": {"method": "r²SCAN", "program": "dft", "energy_above_hull_meV_per_atom": 16, "magnetic_order": "none"}, "notes_on_the_results": {"notes": ["By Löwdin's projections in the DFT code, Pt's d orbitals hold 9.02 electrons, and dxy + dx²−y² − (dxz + dyz)/2 − dz² is −0.09, with z along the axis of Vzz. These counts move charge from anions to cations, so they compare only between sites with like neighbours, and to about 0.03 electron. A positive imbalance makes Vzz more positive, but uneven p orbitals, which aren't counted, often outweigh it.", "The gradient at Pt is what is left of large parts that cancel.", "At Sr, Y and Ga, a coarser mesh of k-points may change the gradient by up to a quarter, or by 0.04 × 10²¹ V/m² where it is small."]}, "run_times": {"this_property": ["r²SCAN single point with electric field gradients (6 atoms, 3,600 k-points): 29 s on 4 vCPUs (Intel Xeon).", "r²SCAN single point with electric field gradients on a coarser k-mesh as a check (6 atoms, 1,800 k-points): 54 s on 4 vCPUs (Intel Xeon).", "r²SCAN single point (6 atoms, 847 k-points): 20 s on 4 vCPUs (AMD EPYC).", "Together these used 6.9 vCPU-minutes."]}}